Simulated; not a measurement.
{"formula": "YAg8In3", "space_group": "P3m1", "property": "relaxed structure and formation energy", "method": {"name": "r²SCAN", "program": "dft", "known_error": "On alloys and other crystals with few anions or none in our tests, it missed measured formation enthalpies by 0.05 eV per atom and volumes by 1.5% on average. Its competing phases and elements may have used any of our builds. Put on one zero, their energies agreed within 0.13 meV per atom in nine of ten, but about one magnetic run in fifty ended in another state."}, "notes": ["A learned potential took the relaxation's first steps, and DFT finished it. No distortion of lower symmetry was looked for, except any that an order of spins or orbitals brings, so the crystal may be unstable against one.", "The hull is built from a list of measured and predicted phases of these elements, in the same method. Most of those were relaxed by a learned potential and then loosely by DFT, which in a few left the potential's cell as it was.", "In our tests the cohesive energies of 22 transition metals missed by 0.4 eV per atom on average, and a compound carries its elements' errors in proportion.", "The states at the Fermi level are averaged over about 0.1 eV.", "A label such as Ag1 counts that element's sites, in the structure's order.", "The formation energy is relative to hcp Y (ferromagnetic in r²SCAN, unlike the real metal; the moments lower that metal by about 40 meV per Y atom), fcc Ag and tetragonal In.", "Our list of phases has no other structure of this formula, so none was compared."], "values": {"formation_energy_eV_per_atom": -0.096, "energy_above_hull_meV_per_atom": 81, "cohesive_energy_eV_per_atom": 2.95, "band_gap_eV": 0.0, "states_at_fermi_level_per_eV_per_atom": 0.22, "unenhanced_sommerfeld_coefficient_mJ_per_K2_per_mol_of_atoms": 0.53, "density_g_per_cm3": 8.96, "volume_Å3_per_atom": 20.03, "magnetic_order": "none", "dimensions_of_bonding": 3, "is_polar": true, "nearest_neighbours_Å": {"Ag–Ag": 2.72, "Ag–In": 3.17, "Y–Ag": 3.23}, "neighbours": {"Y": "12 Ag (6 at 3.23, 3 at 3.27 and 3 at 3.28 Å) and 4 In (1 at 3.34 and 3 at 3.41 Å)", "Ag1": "6 Ag (3 at 2.78 and 3 at 2.80 Å), 3 In at 3.25 Å and 3 Y at 3.27 Å [icosahedron]", "Ag2": "6 Ag at 2.76 Å and 6 In (3 at 3.25 and 3 at 3.26 Å) [icosahedron]", "Ag3": "6 Ag at 2.72 to 2.84 Å, 5 In (1 at 3.17, 2 at 3.25 and 2 at 3.27 Å) and 1 Y at 3.28 Å [icosahedron]", "Ag4": "6 Ag at 2.73 to 2.83 Å, 4 In (1 at 3.19, 1 at 3.21 and 2 at 3.26 Å) and 2 Y at 3.23 Å [icosahedron]", "In1": "12 Ag (3 at 3.17, 3 at 3.25 and 6 at 3.26 Å), 1 Y at 3.34 Å and 3 In at 3.38 Å", "In2": "12 Ag (3 at 3.21, 3 at 3.25 and 6 at 3.27 Å), 1 In at 3.41 Å and 3 Y at 3.41 Å", "In3": "12 Ag (3 at 3.19, 6 at 3.25 and 3 at 3.26 Å) and 4 In (3 at 3.38 and 1 at 3.41 Å)"}, "lowest_mixture_of_other_formulas": [{"formula": "Ag7In", "space_group": "Fm-3m", "share_of_atoms": 0.667, "formation_energy_eV_per_atom": -0.032, "structure_is_from": "Alexandria"}, {"formula": "YIn3", "space_group": "Pm-3m", "share_of_atoms": 0.167, "formation_energy_eV_per_atom": -0.528, "structure_is_from": "the Materials Project"}, {"formula": "YAg2In", "space_group": "Fm-3m", "share_of_atoms": 0.167, "formation_energy_eV_per_atom": -0.41, "structure_is_from": "the Materials Project"}], "energy_above_that_mixture_meV_per_atom": 81}, "structure": {"cell": {"a": 5.561, "c": 8.972}, "sites": [["Y", "1a", 0, 0, 0], ["Ag", "1b", "1/3", "2/3", 0.0717], ["Ag", "1b", "1/3", "2/3", 0.5689], ["Ag", "3d", 0.1631, 0.8369, 0.3213], ["Ag", "3d", 0.5028, 0.4972, 0.8175], ["In", "1a", 0, 0, 0.6276], ["In", "1c", "2/3", "1/3", 0.1289], ["In", "1c", "2/3", "1/3", 0.509]], "relaxed_in": "r²SCAN", "before_relaxation": {"source": "a calculated one from the Alexandria database", "space_group": "P3m1", "cell": {"a": 5.578, "c": 9.24}, "sites": [["Y", "1a", 0, 0, 0], ["Ag", "1b", "1/3", "2/3", 0.0695], ["Ag", "1b", "1/3", "2/3", 0.5669], ["Ag", "3d", 0.1638, 0.8362, 0.3178], ["Ag", "3d", 0.5023, 0.4977, 0.8164], ["In", "1a", 0, 0, 0.6334], ["In", "1c", "2/3", "1/3", 0.1242], ["In", "1c", "2/3", "1/3", 0.5005]]}}, "notes_on_the_results": {"notes": ["No lower state came from starting with parallel spins."]}, "run_times": {"relaxation_and_ground_state": ["The learned potential PET-MAD, first guess at the structure, which DFT may not use (12 atoms): 13 s on 4 vCPUs (AMD EPYC).", "r²SCAN single point, 5 runs (12 atoms): from 19 s (48 k-points, spin-polarised) to 61 s (450 k-points) on 4 vCPUs (Intel Xeon), summing to 3.5 min.", "r²SCAN relaxation, 2 runs (12 atoms, 5 steps): 9 s (196 k-points) and 11 s (450 k-points) on 16 vCPUs (AMD EPYC).", "r²SCAN single point with band energies (12 atoms, 240 k-points, bands at 139 k-points): 11 s on 16 vCPUs (AMD EPYC).", "Together these used 23 vCPU-minutes."]}}